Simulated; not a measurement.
{"material": "amorphous SiO₂/largely crystalline HfO₂ with an oxide layer of 50% Eu and 50% Nb", "family": "dipole layers between amorphous silica and largely crystalline hafnia", "design": {"dopant": "Eu", "codopant": "Nb", "share": 50}, "added_cations_1e14_per_cm2": {"Eu": 3.63, "Nb": 3.63}, "method": "Learned potentials made this structure. NEP89 quenched the two films, and PET-MAD relaxed them, and then, with every mass set to 25 u, melted the middle of the stack at 5000 K, held it at 3200 K for 4.5 ps, cooled it to 1400 K in 9 ps and then to 100 K, and relaxed it. r²SCAN in VASP at 420 eV (PAW, Γ point, dipole correction) then relaxed it for up to 12 steps, towards 0.12 eV/Å. Atoms tagged 0 stayed where the potentials put them, and those tagged 2 moved as one body. A threshold shift is the vacuum step of a blank, which is the same stack with a layer of HfO₂, less this stack's. The learned potential is poor for open 4f shells, so it melted Y in place of Eu, and only the DFT relaxation tells the two apart. There Eu is trivalent, with its 4f electrons held in the core, so their levels are left out of the gap. Our DFT code has no PAW file of Eu, Gd or Yb with 4f in the core, so VASP calculated these cells. The undoped ones are our DFT code's.", "check_against_measurements": "This method missed its check: for six elements, differences between mean shifts were 0.32 V off, where 0.25 was allowed and predicting no change gives 0.44. That supports a large change's direction, and not its size. The other quantities are unchecked. No measured shift was compared for Eu. No measured shift was compared for Nb.", "limits": "There is no silicon channel, gate metal or fixed charge, and the layer was put at the interface by hand. The potentials have no explicit long-range electrostatics. PET-MAD's energies favour large dipoles more than r²SCAN's do, so it probably exaggerates differences between layers. The slab's free faces can set its gap. The melt's height is fixed by an assumed volume for each oxide, which the added thickness mostly repeats.", "note": "This is one small glass. Its step scatters from glass to glass by 0.6 to 1.2 V, depending on the layer, so only the mean of many is a prediction. A state's shares are of its weight inside VASP's PAW spheres, and another division would give other shares.", "zero_of_the_shifts": "The blank only adds HfO₂ to HfO₂, which should shift nothing, yet its vacuum step lies 0.26 ± 0.05 V from that of the stack with no layer, for an unknown cause. So the zero of these shifts is unsure by about that much, and those from the blank were mostly more negative than the measured ones. This layer's mean shift is negative from the blank and positive from the stack with no layer, so the calculation doesn't show which way it moves a threshold.", "threshold_shift_of_all_cells_V": {"mean": -0.213, "standard_error": 0.067, "cells": 127, "mean_from_the_stack_with_no_layer": 0.052}, "r2SCAN": {"vacuum_step_hafnia_less_silica_eV": -0.863, "slab_gap_eV": 3.188, "highest_filled_state_shares": {"O": 0.89, "Si": 0.0, "Hf": 0.1, "Nb": 0.0, "Eu": 0.01}, "lowest_empty_state_shares": {"O": 0.15, "Si": 0.0, "Hf": 0.04, "Nb": 0.76, "Eu": 0.05}, "threshold_shift_V": -0.745, "largest_force_left_eV_per_angstrom": 0.182, "dopants": {"Eu": {"effective_coordination_number": 5.59, "oxygen_bond_angstrom": 2.301, "share_of_its_oxygens_on_Si": 0.44, "share_of_its_oxygens_on_Hf": 0.28}, "Nb": {"effective_coordination_number": 4.87, "oxygen_bond_angstrom": 1.956, "share_of_its_oxygens_on_Si": 0.1, "share_of_its_oxygens_on_Hf": 0.57}}, "Si_O_Si_bridges": 44, "oxygens_on_one_Si": 8, "O_O_bonds": 0}, "structure_from_the_learned_potentials": {"cell_angstrom": [10.5, 10.5, 29.0], "elements": "O O O Si O Si O Si O O O Si Si O Si O Si O O Si O O O Si Si O O O Si Si O Si O Si O Si O Si O Si O O Si O Si O O O O Si O O O O O O O O O O Si O Si O Si O O O O O Si O Hf Hf O Hf O O O O O O Hf O Hf Hf O Hf O Hf O O O O O Hf Hf Hf O O Hf O Hf O O O O Hf Hf O O O Hf O O O Hf O O Hf O O O Hf O O O O O O Hf O Hf O O O Hf O O Hf O O Hf O Nb Nb O O O Eu O Nb O Eu O O O Eu Nb O Eu O O O O O O O", "tags": "111010011010001111101001000000111001010101100100101101010011110010001110222112122122121111221112111212121121212122121122212221212111212212121221111111111111111111111111", "positions_angstrom": [[2.675, 5.966, 9.912], [2.805, 4.06, 16.225], [2.295, 9.796, 9.717], [3.048, 6.274, 8.307], [6.143, 7.842, 10.104], [3.704, 4.766, 5.842], [3.866, 1.414, 7.352], [3.5, 10.292, 10.661], [0.63, 10.426, 12.525], [5.513, 8.206, 5.227], [7.148, 5.335, 12.09], [8.765, 9.824, 6.16], [5.03, 0.634, 8.169], [2.208, 0.648, 5.403], [1.938, 0.841, 13.022], [1.609, 2.422, 13.279], [5.629, 6.881, 8.899], [9.637, 8.387, 12.358], [8.418, 1.31, 9.609], [8.962, 6.721, 6.351], [4.479, 6.588, 11.82], [8.94, 5.704, 7.63], [10.147, 10.12, 5.315], [1.48, 3.797, 12.332], [7.987, 1.631, 8.146], [7.657, 6.452, 5.38], [0.04, 3.918, 8.788], [5.44, 9.821, 7.277], [5.764, 9.775, 5.67], [8.961, 4.293, 8.427], [2.395, 10.414, 14.291], [6.541, 8.272, 14.318], [0.793, 1.419, 9.064], [3.611, 1.467, 5.752], [2.461, 5.691, 5.239], [5.32, 7.953, 11.528], [8.666, 0.412, 7.349], [8.393, 1.868, 11.092], [1.766, 6.825, 7.486], [0.928, 10.295, 9.011], [6.324, 6.992, 7.424], [8.323, 4.64, 9.843], [2.87, 6.214, 11.57], [6.371, 1.542, 8.219], [6.106, 6.777, 5.819], [8.611, 0.458, 11.919], [8.414, 3.063, 7.497], [5.112, 5.533, 5.416], [2.997, 0.823, 11.792], [1.471, 6.856, 5.876], [4.206, 9.097, 11.452], [10.252, 9.739, 10.047], [4.819, 0.511, 5.075], [1.905, 7.283, 12.306], [8.879, 8.308, 6.756], [5.893, 5.331, 9.626], [3.632, 4.993, 7.462], [3.628, 3.132, 5.429], [2.77, 4.8, 12.411], [9.825, 2.62, 11.084], [9.834, 9.845, 11.646], [6.383, 8.269, 12.685], [1.202, 9.896, 5.822], [1.726, 8.403, 5.342], [6.958, 4.554, 10.685], [1.096, 9.805, 7.426], [4.09, 7.516, 8.505], [7.354, 10.024, 5.343], [7.088, 2.919, 11.211], [1.683, 3.264, 10.783], [0.458, 2.782, 9.887], [10.402, 6.494, 5.609], [4.126, 9.515, 23.491], [9.383, 9.51, 23.503], [5.273, 0.762, 23.925], [3.272, 9.461, 19.766], [10.285, 9.563, 15.555], [0.347, 2.51, 22.106], [9.508, 0.742, 20.12], [5.599, 6.014, 22.106], [5.269, 4.265, 23.92], [9.901, 4.336, 16.647], [4.122, 6.012, 23.49], [8.129, 2.511, 21.92], [8.275, 3.083, 16.613], [1.464, 0.762, 22.388], [4.255, 0.81, 19.989], [0.507, 7.875, 18.607], [1.819, 6.026, 18.18], [8.322, 6.12, 19.714], [0.35, 9.512, 22.108], [8.124, 6.014, 21.919], [1.74, 0.778, 20.286], [7.284, 6.806, 14.568], [6.981, 4.322, 20.241], [1.459, 7.761, 22.384], [5.777, 4.309, 18.548], [3.117, 2.59, 19.806], [7.305, 10.119, 17.96], [2.833, 0.767, 23.864], [0.499, 0.767, 18.738], [0.026, 7.757, 23.918], [3.181, 6.071, 19.804], [5.269, 7.763, 23.922], [4.19, 7.724, 19.98], [4.718, 3.082, 14.156], [8.087, 0.763, 23.882], [5.628, 0.773, 18.455], [4.124, 2.512, 23.493], [4.497, 9.661, 18.095], [2.872, 6.009, 21.901], [9.51, 4.302, 19.854], [1.46, 4.26, 22.386], [2.878, 9.523, 21.903], [4.675, 1.05, 16.25], [5.604, 9.515, 22.111], [8.39, 2.473, 19.868], [4.457, 5.879, 15.075], [2.829, 4.264, 23.859], [9.381, 2.508, 23.503], [0.344, 6.009, 22.103], [5.952, 3.768, 16.358], [8.084, 7.763, 23.876], [6.714, 4.263, 22.402], [0.026, 4.259, 23.92], [6.932, 0.766, 20.221], [2.876, 2.51, 21.902], [7.09, 2.561, 18.272], [2.83, 7.764, 23.854], [9.678, 2.376, 18.185], [8.232, 9.498, 19.732], [4.296, 4.357, 20.015], [9.378, 6.008, 23.502], [1.73, 4.268, 20.209], [8.083, 4.262, 23.876], [8.133, 9.52, 21.92], [0.448, 4.25, 18.449], [0.03, 0.76, 23.923], [1.691, 7.762, 20.214], [6.718, 0.764, 22.405], [9.79, 9.611, 18.176], [5.603, 2.513, 22.112], [6.714, 7.764, 22.403], [9.834, 6.256, 18.078], [4.355, 2.858, 15.897], [8.634, 9.828, 16.25], [4.527, 2.642, 18.228], [1.812, 9.58, 18.251], [4.42, 5.839, 17.892], [6.09, 4.886, 14.07], [8.47, 1.266, 15.964], [3.239, 5.947, 16.383], [7.461, 5.386, 17.894], [3.646, 9.56, 16.041], [4.619, 0.426, 9.692], [0.155, 4.683, 12.622], [5.164, 8.544, 15.058], [9.18, 6.182, 12.858], [8.812, 6.139, 16.184], [2.372, 7.59, 15.846], [1.012, 8.431, 13.96], [10.035, 6.687, 14.866], [1.68, 2.48, 18.327], [8.359, 7.856, 16.747], [8.046, 4.522, 15.089], [7.106, 7.752, 20.172], [7.586, 9.445, 14.736], [9.567, 7.837, 19.989]]}, "structure_after_r2SCAN": {"cell_angstrom": [10.5, 10.5, 29.0], "elements": "O O O Si O Si O Si O O O Si Si O Si O Si O O Si O O O Si Si O O O Si Si O Si O Si O Si O Si O Si O O Si O Si O O O O Si O O O O O O O O O O Si O Si O Si O O O O O Si O Hf Hf O Hf O O O O O O Hf O Hf Hf O Hf O Hf O O O O O Hf Hf Hf O O Hf O Hf O O O O Hf Hf O O O Hf O O O Hf O O Hf O O O Hf O O O O O O Hf O Hf O O O Hf O O Hf O O Hf O Nb Nb O O O Eu O Nb O Eu O O O Eu Nb O Eu O O O O O O O", "tags": "111010011010001111101001000000111001010101100100101101010011110010001110222112122122121111221112111212121121212122121122212221212111212212121221111111111111111111111111", "positions_angstrom": [[2.691, 5.97, 9.89], [2.791, 4.568, 15.978], [2.273, 9.805, 9.727], [3.048, 6.274, 8.307], [6.138, 7.951, 10.053], [3.704, 4.766, 5.842], [3.866, 1.414, 7.352], [3.482, 10.351, 10.636], [0.643, 10.657, 12.333], [5.513, 8.206, 5.227], [7.205, 5.558, 11.949], [8.765, 9.824, 6.16], [5.03, 0.634, 8.169], [2.208, 0.648, 5.403], [1.944, 1.046, 12.873], [1.66, 2.598, 13.237], [5.631, 6.927, 8.891], [9.662, 8.563, 12.275], [8.444, 1.439, 9.614], [8.962, 6.721, 6.351], [4.536, 6.678, 11.748], [8.94, 5.704, 7.63], [10.147, 10.12, 5.315], [1.569, 3.923, 12.256], [7.987, 1.631, 8.146], [7.657, 6.452, 5.38], [0.04, 3.918, 8.788], [5.44, 9.821, 7.277], [5.764, 9.775, 5.67], [8.961, 4.293, 8.427], [2.433, 10.668, 14.125], [6.547, 8.686, 14.254], [0.845, 1.454, 9.069], [3.611, 1.467, 5.752], [2.461, 5.691, 5.239], [5.334, 8.076, 11.481], [8.666, 0.412, 7.349], [8.399, 1.993, 11.1], [1.766, 6.825, 7.486], [0.927, 10.328, 8.99], [6.324, 6.992, 7.424], [8.341, 4.67, 9.828], [2.919, 6.301, 11.51], [6.371, 1.542, 8.219], [6.106, 6.777, 5.819], [8.577, 0.57, 11.896], [8.414, 3.063, 7.497], [5.112, 5.533, 5.416], [3.013, 0.994, 11.658], [1.471, 6.856, 5.876], [4.18, 9.187, 11.481], [10.194, 9.818, 9.961], [4.819, 0.511, 5.075], [1.937, 7.376, 12.177], [8.879, 8.308, 6.756], [5.89, 5.389, 9.595], [3.632, 4.993, 7.462], [3.628, 3.132, 5.429], [2.862, 4.899, 12.351], [9.867, 2.687, 11.099], [9.813, 10.0, 11.561], [6.392, 8.388, 12.643], [1.202, 9.896, 5.822], [1.726, 8.403, 5.342], [6.97, 4.648, 10.645], [1.096, 9.805, 7.426], [4.09, 7.516, 8.505], [7.354, 10.024, 5.343], [7.1, 3.041, 11.232], [1.739, 3.336, 10.73], [0.492, 2.815, 9.886], [10.402, 6.494, 5.609], [4.226, 10.16, 23.145], [9.483, 10.155, 23.157], [5.372, 1.407, 23.579], [3.39, 10.072, 19.48], [10.4, 10.051, 15.27], [0.446, 3.155, 21.76], [9.611, 1.378, 19.812], [5.698, 6.659, 21.76], [5.369, 4.909, 23.574], [9.956, 4.925, 16.408], [4.222, 6.656, 23.144], [8.228, 3.155, 21.574], [8.449, 3.586, 16.252], [1.564, 1.407, 22.042], [4.343, 1.45, 19.674], [0.608, 8.496, 18.256], [1.894, 6.578, 17.918], [8.431, 6.769, 19.424], [0.449, 10.156, 21.762], [8.224, 6.658, 21.573], [1.844, 1.4, 19.966], [7.243, 7.251, 14.695], [7.068, 4.927, 19.912], [1.558, 8.405, 22.038], [5.869, 4.928, 18.233], [3.221, 3.204, 19.495], [7.458, 10.782, 17.658], [2.932, 1.411, 23.517], [0.601, 1.396, 18.441], [0.126, 8.401, 23.572], [3.278, 6.68, 19.5], [5.368, 8.407, 23.575], [4.274, 8.319, 19.718], [4.743, 3.474, 13.934], [8.187, 1.407, 23.535], [5.736, 1.372, 18.165], [4.223, 3.156, 23.147], [4.723, 10.19, 17.938], [2.971, 6.653, 21.555], [9.584, 4.888, 19.543], [1.56, 4.905, 22.04], [2.977, 10.168, 21.557], [4.781, 1.546, 16.097], [5.704, 10.16, 21.765], [8.477, 3.094, 19.527], [4.297, 6.47, 14.671], [2.929, 4.908, 23.513], [9.48, 3.152, 23.156], [0.444, 6.654, 21.756], [5.904, 4.442, 16.066], [8.183, 8.407, 23.53], [6.814, 4.907, 22.056], [0.125, 4.904, 23.574], [7.034, 1.424, 19.892], [2.976, 3.154, 21.556], [7.209, 3.209, 17.887], [2.929, 8.409, 23.507], [9.785, 2.951, 17.864], [8.368, 10.134, 19.413], [4.387, 4.972, 19.694], [9.478, 6.653, 23.156], [1.821, 4.886, 19.905], [8.182, 4.906, 23.53], [8.232, 10.164, 21.574], [0.543, 4.862, 18.181], [0.13, 1.404, 23.577], [1.779, 8.412, 19.857], [6.818, 1.408, 22.059], [9.948, 10.26, 17.885], [5.703, 3.157, 21.766], [6.813, 8.408, 22.057], [9.956, 6.812, 17.876], [4.355, 3.356, 15.701], [8.747, 10.388, 15.954], [4.642, 3.25, 17.944], [1.986, 10.21, 17.909], [4.508, 6.442, 17.589], [6.014, 5.37, 13.861], [8.664, 1.828, 15.538], [3.24, 6.462, 16.137], [7.512, 6.06, 17.631], [3.62, 10.062, 15.962], [4.633, 0.414, 9.678], [0.253, 4.794, 12.529], [5.174, 9.022, 14.956], [9.282, 6.287, 12.746], [8.806, 6.69, 16.023], [2.282, 8.103, 15.756], [1.08, 8.688, 13.794], [10.105, 7.109, 14.69], [1.789, 3.091, 18.033], [8.556, 8.474, 16.619], [8.155, 4.972, 14.74], [7.226, 8.398, 19.852], [7.605, 9.886, 14.502], [9.671, 8.49, 19.637]]}, "run_times": ["melt and quench of 2 cells with the learned potential PET-MAD, 64 runs (168 atoms): 2,501 to 6,194 s each on 4 vCPUs (AMD EPYC, Intel Xeon).", "r²SCAN relaxation in VASP, 128 runs (168 atoms): 1,434 to 18,487 s each on 16 vCPUs (AMD EPYC, Intel Xeon).", "HSE06 single point in VASP, 4 runs (168 atoms): 1,682 to 2,807 s each on 16 vCPUs (AMD EPYC, Intel Xeon)."]}